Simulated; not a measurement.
{"formula": "InAlSeS2", "space_group": "Cmc2_1", "property": "second-order optical susceptibility", "method": {"name": "r²SCAN perturbation theory to third order, for the electrons at low frequency with the ions held, on the structure from r²SCAN+rVV10", "program": "The DFT code, with our own scripts for the figures over directions", "known_error": "In our tests on 17 crystals with gaps over 1.5 eV in r²SCAN, a main entry was typically 15% from the one measured with infrared light and at worst 3 times it, in NaNO₂, and small entries were far rougher."}, "notes": ["The response has local fields but no excitons, and keeps r²SCAN's own gap, which is about 2.1 eV on its k-mesh, though a mesh can miss the band edges.", "d is half of χ⁽²⁾, in Voigt's notation with x, y and z along a, b and c. Symmetry, and Kleinman's at low frequency, gives the entries that aren't listed, and all change sign in the inverted crystal.", "A powder's d is Kurtz and Perry's root mean square over orientations, which ignores phase matching. The largest d is a size, without its sign.", "The remaining notes are on the crystal's structure and ground state.", "The gap in r²SCAN+rVV10 is typically 20 to 30% too narrow, by our tests."], "structure": {"cell": {"a": 3.845, "b": 19.583, "c": 6.201}, "sites": [["In", "4a", 0, 0.1683, 0], ["Al", "4a", 0, 0.3818, 0.0573], ["Se", "4a", 0, 0.0615, 0.7065], ["S", "4a", 0, 0.2799, 0.2392], ["S", "4a", 0, 0.3895, 0.7003]], "relaxed_in": "r²SCAN+rVV10", "starting_structure": "a calculated one, made by putting other elements into a structure from the Materials Project or the Crystallography Open Database and relaxing it with the learned potential PET-OMat"}, "values": {"powder_d_pm_per_V": 8.69, "largest_d_with_pump_and_harmonic_polarised_alike_pm_per_V": 13.0, "light_polarised_for_that_d": "at θ = 44° from z and φ = 0° from x", "d_pm_per_V": {"d33": 9.79, "d31": 9.02, "d32": 3.46}, "refractive_indices_for_light_polarised": {"along a": 2.488, "along b": 2.282, "along c": 2.496}, "miller_ratio_pm_per_V": 0.075}, "ground_state": {"method": "r²SCAN+rVV10", "program": "dft", "energy_above_hull_meV_per_atom": 29, "magnetic_order": "none"}, "notes_on_the_results": {"notes": ["Miller's ratio is the powder's d over the cube of the mean linear susceptibility. The run bounds its own numerical error at 0.03 pm/V in an entry of d."]}, "run_times": {"this_property": ["r²SCAN DFPT Raman tensors and χ⁽²⁾ with their ground state (10 atoms, 48 k-points, 162-point k-mesh for the density and further k-points of its own for the field's response): 1.9 min on 16 vCPUs (AMD EPYC)."]}}